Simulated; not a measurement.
{"formula": "K2Zn2Mo3O12", "space_group": "P2_1/c", "property": "refractive index and optical absorption", "method": {"name": "r²SCAN by independent particles, moved to HSE06's gap, without excitons, local fields, phonons or spin–orbit coupling", "program": "dft", "known_error": "In our tests on 54 crystals with direct gaps over 1.2 eV, it missed the refractive index measured below the gap by 3% on average, while Abbe numbers were about a quarter too high, and absorption near the edge was often only half the measured."}, "notes": ["The onsets share the error of HSE06's gap. In our tests on 35 oxides of early transition metals to which it gave over 4 eV, HSE06's gap was always wider than the measured one, mostly an edge of absorption, by 1.0 eV on average.", "The remaining notes are on the crystal's structure and ground state.", "In a wide-gap oxide of Ti, V, Nb, Ta, Mo or W, the gap in r²SCAN is typically 0 to 15% below the measured edge of absorption, by our tests."], "structure": {"cell": {"a": 6.985, "b": 9.062, "c": 20.334, "beta": 108.45}, "sites": [["K", "4e", 0.1054, 0.1197, 0.2892], ["K", "4e", 0.2982, 0.524, 0.0982], ["Zn", "4e", 0.2288, 0.1377, 0.1364], ["Zn", "4e", 0.4368, 0.5968, 0.5624], ["Mo", "4e", 0.0848, 0.1639, 0.9653], ["Mo", "4e", 0.3006, 0.7203, 0.3985], ["Mo", "4e", 0.4445, 0.6819, 0.7255], ["O", "4e", 0.0371, 0.1939, 0.4062], ["O", "4e", 0.055, 0.6528, 0.355], ["O", "4e", 0.1367, 0.2438, 0.5459], ["O", "4e", 0.1413, 0.5489, 0.5601], ["O", "4e", 0.2819, 0.6798, 0.2324], ["O", "4e", 0.3012, 0.0661, 0.9596], ["O", "4e", 0.3199, 0.5085, 0.7155], ["O", "4e", 0.3275, 0.6093, 0.8637], ["O", "4e", 0.3335, 0.1871, 0.7006], ["O", "4e", 0.3389, 0.751, 0.4886], ["O", "4e", 0.4868, 0.2213, 0.8508], ["O", "4e", 0.4962, 0.6021, 0.3872]], "relaxed_in": "r²SCAN", "starting_structure": "a calculated one from the Materials Project"}, "values": {"refractive_index_at_long_wavelengths": 1.87, "electronic_permittivity": 3.49, "refractive_index_at_589_nm": 1.91, "refractive_index_at_589_nm_by_polarisation": {"at 28° from c": 1.9, "along b": 1.91, "at 47° from a": 1.92}, "birefringence_at_long_wavelengths": 0.023, "birefringence_at_589_nm": 0.026, "abbe_number": 30, "onset_of_direct_absorption_at_1_per_μm_eV": 5.08, "onset_above_band_gap_eV": 0.01, "onset_of_direct_absorption_at_10_per_μm_eV": 5.35, "direct_absorption_at_589_nm_per_μm": 0, "efficiency_of_an_ideal_solar_cell_0.5_μm_thick_by_direct_absorption_percent": 0.0}, "ground_state": {"method": "r²SCAN", "program": "dft", "energy_above_hull_meV_per_atom": 0, "magnetic_order": "none"}, "notes_on_the_results": {"notes": ["Every transition is moved up by 1.20 eV, which makes the least direct gap 5.08 eV, as in HSE06. That is also its band gap, to within 0.02 eV.", "The transition across r²SCAN's least direct gap, at Γ, is weak: its Kane energy 2|p|²/m is 0.11 eV, as a mean over polarisations. Several states lie at each end, and the Kane energy is summed over those at one end. The first transition at that point whose mean Kane energy is 1 eV or more lies 0.75 eV higher.", "Some polarisation reaches 1 per μm at 5.08 eV, and at 5.22 eV all of them do, a spread of 0.14 eV. The first polarisation lies along b and the last at 11° from c, 90° apart.", "Up to 12 eV, the mean ε₂, smoothed by 0.1 eV, has peaks of 5.3 at 6.4 eV and 5.1 at 8.6 eV."]}, "run_times": {"this_property": ["HSE06 single point with band energies (76 atoms, 4 k-points, bands at 7 k-points): 3.4 min on 32 vCPUs (Intel Xeon).", "r²SCAN single point with independent-particle optics (76 atoms, 18 k-points, 620 bands, k·p interpolation between the k-points): 4.2 min on 16 vCPUs (Intel Xeon).", "r²SCAN single point with independent-particle optics (76 atoms, 18 k-points, 1 k-point for the optics, 197 empty bands): 87 s on 16 vCPUs (AMD EPYC).", "Together these used 3.3 vCPU-hours."]}}